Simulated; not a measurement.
{"formula": "RbYF4", "space_group": "Cmcm", "property": "effective masses", "method": {"name": "r²SCAN without spin–orbit coupling or phonons, as the bare bands' conductivity masses, averaged over each edge's carriers at 300 K", "program": "The DFT code and BoltzTraP2 26.3.1", "known_error": "We have no test on bands as narrow as its holes', whose masses depend strongly on the functional, and whose real carriers often hop as small polarons, while in our tests the electrons' masses of 12 semiconductors were 8% off HSE06's."}, "notes": ["A carrier's mass is the harmonic mean over directions.", "The distance to the next band is the least at one k-point, among the states within 0.1 eV of the edge.", "A density-of-states mass gives the effective density of states at 300 K, and can lie under the conductivity mass where a band isn't parabolic.", "The remaining notes are on the crystal's structure and ground state.", "The gap of a halide in r²SCAN is typically 25 to 35% too narrow, by our tests."], "caution": "The crystal's structure or ground state is in some doubt; see the notes after the results.", "structure": {"cell": {"a": 4.382, "b": 13.219, "c": 8.424}, "sites": [["Rb", "4c", 0, 0.2694, 0.25], ["Y", "4a", 0, 0, 0], ["F", "4b", 0, 0.5, 0], ["F", "4c", 0, 0.0468, 0.25], ["F", "8f", 0, 0.1563, 0.5615]], "relaxed_in": "r²SCAN", "starting_structure": "a calculated one, made by putting other elements into a structure from the Materials Project or the Crystallography Open Database and relaxing it with the learned potential PET-OMat"}, "values": {"electron_mass_mₑ": 0.6, "electron_masses_by_direction_mₑ": {"along b": 0.59, "along a": 0.6, "along c": 0.61}, "electron_density_of_states_mass_mₑ": 0.59, "effective_density_of_conduction_states_at_300_K_per_cm3": 1.2e+19, "conduction_bottom_at": "Γ", "distance_to_the_next_conduction_band_eV": 1.03, "hole_mass_mₑ": 18, "hole_masses_by_direction_mₑ": {"along b": 11, "along c": 23, "along a": 36}, "hole_density_of_states_mass_mₑ": 13, "effective_density_of_valence_states_at_300_K_per_cm3": 1.2e+21, "valence_top_at": "Γ", "distance_to_the_next_valence_band_eV": 0.0}, "ground_state": {"method": "r²SCAN", "program": "dft", "energy_above_hull_meV_per_atom": 71, "magnetic_order": "none"}, "notes_on_the_results": {"notes": ["The remaining notes are on the crystal's structure and ground state.", "Another structure of this formula, one built by analogy with a form of RbNdF₄, in space group Pnma, lies 56 meV per atom below the crystal."]}, "run_times": {"this_property": ["r²SCAN single point with band energies (12 atoms, 48 k-points, bands at 52 k-points): 17 s on 4 vCPUs (Intel Xeon).", "r²SCAN single point with band energies, 4 runs (12 atoms, 48 k-points): from 8 s to 15 s (both of those: bands at 320 k-points) on 16 vCPUs, summing to 46 s.", "BoltzTraP2, band interpolation and Boltzmann transport (12 atoms, 11 bands, 291 irreducible k-points): 7 s on 4 vCPUs (AMD EPYC).", "Together these used 14 vCPU-minutes."]}}